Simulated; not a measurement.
{"formula": "Li2CoSnS4", "space_group": "Pc", "property": "magnetic ground state among collinear orders", "method": {"name": "r²SCAN", "program": "dft", "known_error": "On insulators without a U in our tests, it told rightly whether a magnet has a net moment or is an antiferromagnet in 124 of 135, missed measured ordered moments by 0.4 μB on average, and gave an order to 9 of 22 that really have none. Its competing phases and elements may have used one too. Put on one zero, their energies agreed within 0.13 meV per atom in nine of ten, but about one magnetic run in fifty ended in another state."}, "notes": ["The moments are spins alone, and a site's is that within a sphere whose radius is about 0.4 of its atom's shortest bond.", "A label such as S1 counts that element's sites, in the structure's order.", "The values with spin–orbit coupling rest on a further run, with no atom moved and the spins started along c. All the others leave it out."], "caution": "Some of these results are doubtful; see the notes after them.", "structure": {"cell": {"a": 6.365, "b": 6.707, "c": 10.184, "beta": 128.68}, "sites": [["Li", "2a", 0, 0.1628, 0], ["Li", "2a", 0.2536, 0.3359, 0.753], ["Co", "2a", 0.5018, 0.1725, 0.5041], ["Sn", "2a", 0.7454, 0.3282, 0.2501], ["S", "2a", 0.1354, 0.1752, 0.4995], ["S", "2a", 0.3767, 0.3169, 0.2607], ["S", "2a", 0.6195, 0.1504, 0.0041], ["S", "2a", 0.8565, 0.3306, 0.7406]], "relaxed_in": "r²SCAN", "starting_structure": "a measured one from the Crystallography Open Database"}, "values": {"magnetic_order": "antiferromagnetic", "kind_of_order_is_decided_in_this_method": true, "net_moment_μB_per_formula_unit": 0.0, "site_moments_μB": {"Co": [2.37, -2.37], "S1": [0.05, -0.05], "S2": [0.06, -0.06], "S3": [0.06, -0.06], "S4": [0.06, -0.06]}, "with_spin_orbit": {"sizes_of_spin_moments_μB": {"Co": 2.36}}, "without_it_on_the_same_k_points": {"sizes_of_spin_moments_μB": {"Co": 2.37}}, "list_of_orders": [{"order": "the ground state's order (spins opposed in half of the Co–Co pairs at 5.59 Å, none at 6.37 Å, none at 6.71 Å and half at 6.72 Å)", "energy_meV_per_magnetic_atom": -2.1}, {"order": "spins opposed in half of the Co–Co pairs at 5.59 Å, none at 6.37 Å, all at 6.71 Å and half at 6.72 Å", "energy_meV_per_magnetic_atom": -1.9}, {"order": "spins opposed in all of the Co–Co pairs at 5.59 Å, none at 6.37 Å, all at 6.71 Å and none at 6.72 Å", "energy_meV_per_magnetic_atom": -1.4}, {"order": "spins opposed in half of the Co–Co pairs at 5.59 Å, all at 6.37 Å, all at 6.71 Å and half at 6.72 Å", "energy_meV_per_magnetic_atom": -1.4}, {"order": "parallel spins", "energy_meV_per_magnetic_atom": 0}]}, "ground_state": {"method": "r²SCAN", "program": "dft", "energy_above_hull_meV_per_atom": 0}, "notes_on_the_results": {"notes": ["By their coarse meshes of k-points, the list's energies can be several meV off.", "Spins are opposed in half of the Co–Co pairs at 5.59 Å and in none at 6.37 Å. The spins form (001) layers 4.0 Å apart, two up and two down.", "This is the lowest state found from 13 collinear starts. The list's distances and energies, per Co, are from rougher runs with fewer k-points, on the structure relaxed from parallel spins. With the full k-points, and relaxed only where that promised a gain, this state lies 1.9 meV per Co below parallel spins. Relaxing this order promised next to no gain, so its structure is the one to which the parallel start relaxed. The list leaves out further states, from −1.3 up.", "Without a U, the gap in r²SCAN of a compound with moments on an open d shell can be several times too narrow."]}}